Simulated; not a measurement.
{"formula": "V2GaC", "space_group": "P6_3/mmc", "property": "thermal expansion", "method": {"name": "the quasi-harmonic approximation to first order (Grüneisen's relation), by finite displacements in r²SCAN", "program": "The DFT code for the forces and stresses, with our own scripts for the phonons and their sums", "known_error": "In our test of r²SCAN on 24 metals, mostly elements, the mean coefficient near 300 K was typically 10% from the measured one, and nine in ten were within 27%, while along an axis r²SCAN and PBEsol differed by up to 7 × 10⁻⁶/K in seven metals, and by 17 in a layered one."}, "notes": ["The phonons are frozen waves at 2 special wavevectors, in supercells of up to 32 atoms, with the crystal pulled and pushed by up to 0.8%.", "The modes and the stiffness are kept as at 0 K, so above 300 K a real crystal's coefficient usually rises further than these do.", "The full quasi-harmonic approximation, which lets the crystal soften as it swells and here, as a simplification, takes each frequency as a straight line in the strain, is no surer than the first order.", "In our test, a finer set of wavevectors typically moved the Grüneisen parameter of a group of modes by under 0.1, but by up to 0.4, and its mean frequency by up to 6%.", "The listed modes are at the volume of 0 K, and their Grüneisen parameters are for pressure from all sides. A single mode's is less sure than a group's, above all at a low frequency.", "In a metal the axes are much less sure than their mean.", "Left out are defects, melting and other changes of phase, and any anharmonicity beyond the modes' shift with strain.", "A mean coefficient is over the directions, and at one temperature unless a range is named. The bulk moduli are Reuss's bound. Those at 0 and 300 K are the static lattice's at those temperatures' volumes, so they have only the softening that comes from swelling. The modes are grouped by frequency, and their Grüneisen parameters are weighted by heat capacity. Those, the thermal pressures and any compliances are at the volume of 0 K with zero-point motion, and the mean coefficient is the thermal pressure over three times the modulus there.", "Wavevectors q are in the reciprocal axes of the conventional cell."], "values": {"mean_linear_expansion_at_300_K_1e-6_per_K": 7.5, "expansion_by_axis_at_300_K_1e-6_per_K": {"a": 7.3, "b": 7.3, "c": 7.8}, "thermal_pressure_by_axis_at_300_K_MPa_per_K": {"a": 4.0, "b": 4.0, "c": 4.3}, "compliances_at_0_K_per_TPa": {"S11 + S12": 3.06, "S13": -1.18, "S33": 4.01}, "mean_linear_expansion_by_temperature_1e-6_per_K": {"100 K": 3.5, "200 K": 6.2, "300 K": 7.5, "400 K": 8.1, "500 K": 8.5, "700 K": 8.9, "1000 K": 9.2, "1300 K": 9.4}, "mean_linear_expansion_from_300_to_1000_K_1e-6_per_K": 8.7, "fully_quasi_harmonic_expansion_at_300_K_1e-6_per_K": 7.7, "electrons_part_of_expansion_1e-6_per_K": 0.1, "mean_gruneisen_parameter_at_300_K": 1.48, "mean_frequency_by_third_of_the_modes_cm-1": {"lowest": 156, "middle": 276, "highest": 592}, "gruneisen_parameter_by_third_of_the_modes": {"lowest": 1.6, "middle": 1.5, "highest": 1.2}, "part_of_mean_expansion_by_third_of_the_modes_1e-6_per_K": {"lowest": 3.3, "middle": 2.7, "highest": 1.4}, "thermal_pressure_at_300_K_MPa_per_K": 4.1, "zero_point_swelling_percent_of_volume": 0.61, "volume_at_300_K_Å3_per_atom": 11.89, "density_at_300_K_g_per_cm3": 6.41, "static_bulk_modulus_GPa": 188, "bulk_modulus_at_0_K_GPa": 184, "bulk_modulus_at_300_K_GPa": 181, "heat_capacity_at_constant_pressure_at_300_K_J_per_K_mol_atoms": 20.2, "specific_heat_at_300_K_J_per_g_K": 0.439, "electrons_part_of_heat_capacity_J_per_K_mol_atoms": 0.4, "calculated_wavevectors": [{"at": "q = (1/4, 0, 1/2)", "percent_of_zone": 50.0, "modes_as_cm-1_and_gruneisen_parameter": [[99, 1.9], [99, 1.9], [121, 1.3], [121, 1.3], [166, 1.6], [166, 1.6], [184, 1.39], [184, 1.39], [213, 1.67], [213, 1.67], [254, 1.61], [254, 1.61], [258, 1.22], [258, 1.22], [294, 1.55], [294, 1.55], [352, 1.34], [352, 1.34], [649, 1.11], [649, 1.11], [681, 1.06], [681, 1.06], [683, 1.05], [683, 1.05]]}, {"at": "q = (1/4, 1/4, 1/2)", "percent_of_zone": 50.0, "modes_as_cm-1_and_gruneisen_parameter": [[123, 1.7], [123, 1.7], [150, 1.8], [150, 1.8], [188, 1.75], [188, 1.75], [244, 1.59], [244, 1.59], [259, 1.45], [259, 1.45], [276, 1.83], [276, 1.83], [306, 1.17], [306, 1.17], [313, 1.42], [313, 1.42], [345, 1.42], [345, 1.42], [644, 1.15], [644, 1.15], [679, 1.11], [679, 1.11], [700, 1.17], [700, 1.17]]}]}, "measured": ["Measured: density 6.39 g/cm³ (theoretical density from lattice parameters)."], "structure": {"cell": {"a": 2.916, "c": 12.786}, "sites": [["V", "4f", "1/3", "2/3", 0.586], ["Ga", "2c", "1/3", "2/3", 0.25], ["C", "2a", 0, 0, 0]], "relaxed_in": "r²SCAN", "starting_structure": "a calculated one from the Materials Project"}, "ground_state": {"method": "r²SCAN", "program": "dft", "energy_above_hull_meV_per_atom": 0, "magnetic_order": "none"}, "notes_on_the_results": {"notes": ["The wavevectors were chosen by the learned potentials PET-OMAD and PET-MAD, which give 8.7 and 10.3 × 10⁻⁶/K for the mean coefficient, on structures that the potentials relaxed and DFT didn't. In our tests such a set typically missed a denser one's mean coefficient by 1%, and one time in ten by 4%, and an axis by three times as much.", "No mode at these wavevectors has a negative Grüneisen parameter.", "In DFT the crystal has no imaginary mode at the wavevectors that were calculated for these numbers, near the volume that zero-point motion gives it. The electrons are smeared by 0.25 eV, which can hide an instability that comes from states near the Fermi level. The crystal is stable throughout the zone in the learned potentials PET-OMAD, PET-MAD and PET-OMat, on structures that the potentials relaxed and DFT didn't.", "A separate calculation of its harmonic spectrum, by frozen waves, found no imaginary mode at its own wavevectors."]}, "run_times": {"this_property": ["The learned potential PET-OMAD, relaxation, and quasi-harmonic phonons in supercells (8-atom unit cell): 2.7 min on 4 vCPUs (AMD EPYC).", "The learned potential PET-MAD, relaxation, and quasi-harmonic phonons in supercells (8-atom unit cell): 2.9 min on 4 vCPUs (AMD EPYC).", "The learned potential PET-OMat, relaxation, and quasi-harmonic phonons in supercells (8-atom unit cell): 2.7 min on 4 vCPUs (AMD EPYC).", "r²SCAN single point (8 atoms, 1,156 k-points): 3 s on one H100 GPU.", "r²SCAN single point, 10 runs (8 atoms, 1,156 k-points): 9 to 36 s each on 4 vCPUs, summing to 2.9 min.", "r²SCAN single point, 29 runs: from 6 s (8 atoms, 1,156 k-points) to 84 s (32 atoms, 72 k-points) on 16 vCPUs (AMD EPYC), summing to 27 min.", "Together these used 7.8 vCPU-hours and 3 s of an H100."]}}